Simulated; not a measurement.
{"formula": "Sr2GaSn", "space_group": "P2_1/m", "property": "orbital make-up of the electronic states", "method": {"name": "r²SCAN, with Löwdin's projections of the states", "program": "our DFT code", "known_error": "In our tests on 61 crystals, our DFT code and VASP agreed within 0.05 eV on a centre and 1 point on a share nine times in ten, but another choice of orbitals often changes a share by 10 to 60% of itself, and typically moves a centre by 0.1 eV, or by 0.3 for an early metal's d and 0.7 for a metal's p."}, "notes": ["Our DFT code projects the states on free atoms' orbitals, made orthogonal by Löwdin's method, and our own script averages over energy, so counts and shares are approximate.", "A shell's centre is the mean energy of the middle 80% of its filled states, over all its element's atoms, and its marks are the means around their 10% and 90% points. Its count includes its share of the bonds, so a formally empty shell has one too.", "Energies are from the Fermi level, and states are counted down to −17 eV. A shell may have gaps between its marks, so its centre is a mean and needn't be a level. Weight in a distant band can pull a mark far out, and the centre too.", "Densities of states are of both spins, and are converged to about 5%, except beside narrow peaks and in dips. Those at the Fermi level are averaged over about 0.1 eV, so beside a steep edge they take in its tail.", "The rest of the states lies in shells that aren't named, such as most elements' outer s, or in no orbital, as between the atoms. Most metals' empty p shells aren't projected on, so their neighbours' counts and shares take in part of that weight.", "The empty d shell of Sr is projected on for the shares, and not for the counts.", "The d shell of Sr is wide enough to take in part of the neighbours' states, so its weight at the Fermi level can be too high.", "These states are calculated without spin–orbit coupling, which would split Sn 5p."], "structure": {"cell": {"a": 6.513, "b": 4.482, "c": 9.481, "beta": 107.49}, "sites": [["Sr", "2e", 0.2045, 0.25, 0.4264], ["Sr", "2e", 0.7146, 0.25, 0.9339], ["Ga", "2e", 0.143, 0.25, 0.7862], ["Sn", "2e", 0.6469, 0.25, 0.2836]], "relaxed_in": "r²SCAN", "starting_structure": "a calculated one from the Alexandria database"}, "values": {"filled_shells": {"Ga 4s": {"electrons_per_atom": 1.5, "centre_eV": -5.62, "lower_mark_eV": -8.1, "upper_mark_eV": -2.6}, "Ga 4p": {"electrons_per_atom": 2.8, "centre_eV": -1.32, "lower_mark_eV": -4.9, "upper_mark_eV": -0.2}, "Sn 5s": {"electrons_per_atom": 1.5, "centre_eV": -6.97, "lower_mark_eV": -8.2, "upper_mark_eV": -4.0}, "Sn 5p": {"electrons_per_atom": 3.6, "centre_eV": -1.61, "lower_mark_eV": -4.4, "upper_mark_eV": -0.6}}, "states_at_the_fermi_level_per_eV_per_atom": 0.47, "mean_states_per_eV_per_atom_in_ranges_from_the_fermi_level": {"−1.5 to 0 eV": 0.72, "−0.3 to 0 eV": 0.8, "0 to 0.3 eV": 0.3, "0 to 1.5 eV": 0.46}, "shares_at_the_fermi_level_percent": {"Sr 4d": 44, "Ga 4p": 38, "Sn 5p": 13, "Ga 4s": 1, "the rest": 4}, "states_at_the_fermi_level_per_eV_per_atom_of_its_element": {"Sr 4d": 0.41, "Ga 4s": 0.01, "Ga 4p": 0.72, "Sn 5s": 0.006, "Sn 5p": 0.25}}, "ground_state": {"method": "r²SCAN", "program": "our DFT code", "energy_above_hull_meV_per_atom": 38, "magnetic_order": "none"}, "notes_on_the_results": {"notes": ["Within 1.5 eV of the Fermi level the density of states, per eV and atom and averaged over about 0.1 eV, is highest (1.06) at −0.95 eV. It stays above half of that from −1.88 to −0.53 eV, which reaches beyond those 1.5 eV. Within 1.5 eV of the Fermi level it is lowest (0.23) at +0.35 eV.", "The remaining notes are on the crystal's structure and ground state.", "Another structure of this formula, one built by analogy with a form of Sr₂GaSi, in space group Amm2, lies 6 meV per atom below the crystal."]}, "run_times": {"this_property": ["Our DFT code, r²SCAN single point with density of states, 2 runs (8 atoms, 192 k-points, 1,320-point k-mesh for the density of states): 37 to 55 s each on 16 vCPUs.", "Of these, the runs added for the analysis of the shells (methods run: r²SCAN) used 15 vCPU-minutes.", "Of these, the runs added for the analysis of the Fermi level (methods run: r²SCAN) used 9.9 vCPU-minutes.", "A calculation may also rest on runs that weren't added for it."]}}